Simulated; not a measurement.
{"formula": "ZrCoZnAl", "space_group": "F-43m", "property": "band gap", "method": {"name": "HSE06, without phonons or spin–orbit coupling", "program": "dft", "known_error": "In our tests HSE06 closed several narrow gaps, of up to 0.3 eV, and an optical one of 0.75 eV. A zero can also be false where the real crystal has a lower symmetry."}, "notes": ["The remaining notes are on the crystal's structure and ground state.", "r²SCAN puts the magnetic metals Cr, Fe and Co too low in energy beside many of their compounds, so one that has been made can seem unstable, most of all where that element is among its competing phases.", "r²SCAN can give a metal moments that are too large, or that the real one lacks, and can choose the wrong order."], "caution": "The crystal's structure or ground state is in some doubt; see the notes after the results.", "values": {"band_gap_eV": 0.0}, "structure": {"cell": {"a": 6.209}, "sites": [["Zr", "4a", 0, 0, 0], ["Co", "4c", 0.25, 0.25, 0.25], ["Zn", "4d", 0.75, 0.75, 0.75], ["Al", "4b", 0.5, 0.5, 0.5]], "relaxed_in": "r²SCAN", "starting_structure": "a calculated one from the Open Quantum Materials Database"}, "ground_state": {"method": "r²SCAN", "program": "dft", "energy_above_hull_meV_per_atom": 109, "band_gap_eV": 0.0, "magnetic_order": "antiferromagnetic"}, "notes_on_the_results": {"notes": ["The remaining notes are on the crystal's structure and ground state.", "In its magnetic order, a distortion strains the crystal by up to 0.3% and shifts atoms by up to 0.01 Å, which is averaged out in the structure that is given."]}, "run_times": {"this_property": ["HSE06 single point with band energies (8 atoms, 108 k-points, bands at 8 k-points, spin-polarised): 19 s on 16 vCPUs (AMD EPYC).", "HSE06 single point (8 atoms, 108 k-points, spin-polarised): 16 s on 16 vCPUs (AMD EPYC).", "Together these used 9.3 vCPU-minutes."]}}